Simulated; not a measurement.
{"formula": "Sc4ZrRu5", "space_group": "P4/mmm", "property": "plasma frequency and Fermi velocity", "method": {"name": "r²SCAN", "program": "The DFT code and BoltzTraP2 26.3.1", "known_error": "In our tests on 28 metals, its plasma frequencies missed the measured ones by 13% in the median and were mostly too high, most of all in the magnets Fe and FeSn, at 1.7 and 2.6 times the measured."}, "notes": ["BoltzTraP2 interpolated the bands from 5400 irreducible k-points. The sums over the Fermi surface are at 300 K, without spin–orbit coupling. The plasma frequency is Drude's, unscreened. All electrons are taken to have one mean free path λ, which isn't calculated. Correlations that make electrons heavier are left out."], "structure": {"cell": {"a": 3.21, "c": 16.009}, "sites": [["Sc", "2g", 0, 0, 0.203], ["Sc", "2g", 0, 0, 0.4008], ["Zr", "1a", 0, 0, 0], ["Ru", "1d", 0.5, 0.5, 0.5], ["Ru", "2h", 0.5, 0.5, 0.099], ["Ru", "2h", 0.5, 0.5, 0.3003]], "relaxed_in": "r²SCAN", "starting_structure": "a calculated one from the Alexandria database"}, "values": {"plasma_frequency_eV": 6.47, "rms_fermi_velocity_1e5_m_per_s": 6.67, "resistivity_times_mean_free_path_1e-16_ohm_m2": 8.49, "lowest_plasma_frequency_eV": 6.1, "highest_plasma_frequency_eV": 6.64, "resistivity_times_mean_free_path_along_best_axis_1e-16_ohm_m2": 8.14, "resistivity_times_mean_free_path_along_worst_axis_1e-16_ohm_m2": 9.29}, "ground_state": {"method": "r²SCAN", "program": "dft", "energy_above_hull_meV_per_atom": 8, "magnetic_order": "none"}, "notes_on_the_results": {"notes": ["The plasma frequency is 6.64 eV in the ab plane and 6.10 along c, with a root mean square of 6.47. On their own k-mesh, these sums have 0.59 states per eV and atom at the Fermi level.", "The resistivity times λ is 8.14 × 10⁻¹⁶ Ω m² in the ab plane and 9.29 along c, with a harmonic mean of 8.49."]}, "run_times": {"this_property": ["r²SCAN single point with band energies (10 atoms, 288 k-points, bands at 57 k-points): 11 s on 4 vCPUs (AMD EPYC).", "r²SCAN single point with band energies, 15 runs (10 atoms, 288 k-points): from 9 s (bands at 132 k-points) to 30 s (bands at 1,080 k-points) on 16 vCPUs (AMD EPYC), summing to 5.4 min.", "BoltzTraP2, band interpolation and Boltzmann transport, 5 runs (10 atoms, 11 bands): from 11 s (308 irreducible k-points) to 33 s (1,995 irreducible k-points) on 4 vCPUs (AMD EPYC), summing to 87 s.", "BoltzTraP2, band interpolation and Boltzmann transport (10 atoms, 11 bands, 5,400 irreducible k-points): 2.2 min on 32 vCPUs (AMD EPYC).", "Together these used 2.7 vCPU-hours."]}}